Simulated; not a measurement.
{"formula": "Co3Sn2S2", "space_group": "R-3m", "property": "the elastic constants, and the bulk, shear and Young's moduli, in HSE06+D3", "method": {"name": "small strains in HSE06, starting from the crystal as relaxed in HSE06+D3", "program": "dft", "run_in": "HSE06+D3", "in_general": "The crystal is relaxed in HSE06, with D3 dispersion if its ground state is in HSE06+D3 or has layers, chains or molecules, and strained slightly along each independent direction, in its magnetic order. Each cell's atoms are relaxed on a coarse k-mesh, and r²SCAN's change of stress on a fine one corrects for that, except in magnetic, correlated or nearly gapless insulators. The moduli are Hill's means at 0 K. The DFT code relaxes the crystal and each strained cell's atoms, and gives the stresses. Our own scripts combine them and fit the constants.", "caveats": ["Those differ slightly, which adds to the error of any difference between the runs, and can by itself fail a check."]}, "structure": {"cell": {"a": 5.333, "c": 13.095}, "sites": [["Co", "9d", 0.5, 0, 0.5], ["Sn", "3a", 0, 0, 0], ["Sn", "3b", 0, 0, 0.5], ["S", "6c", 0, 0, 0.2863]], "relaxed_in": "HSE06+D3", "starting_structure": "a measured one from the Crystallography Open Database"}, "values": {"bulk_modulus_in_HSE06+D3_in_GPa": 104, "shear_modulus_in_HSE06+D3_in_GPa": 63, "Young's_modulus_in_HSE06+D3_in_GPa": 158}, "notes_on_the_results": {"notes": ["The DFT code strained the relaxed crystal in HSE06+D3. Its largest moment is 1.23 μB. Its stresses are corrected for a coarse k-mesh by runs of r²SCAN+rVV10. r²SCAN+rVV10 has next to no gap there, so a second coarse mesh checks that correction.", "Elastic constants in GPa (atoms relaxed under strains of about 2%, x along a and y in the plane of a and b): C₁₁ = 175, C₁₂ = 65.2, C₁₃ = 53.5, C₃₃ = 245, C₄₄ = 65.5, C₁₄ = −12.4.", "A polycrystal, by Hill's mean: bulk modulus 104 GPa, shear modulus 63.3 GPa, Young's modulus 158 GPa, Poisson's ratio 0.25.", "With 216 k-points on the coarse mesh in place of 125, the bulk and shear moduli are 103 and 61.3 GPa, and single strains' stiffnesses move by up to 7%.", "Held at HSE06+D3's lattice and not its own, and with its atoms relaxed, r²SCAN+rVV10 gives a bulk modulus of 113 GPa and a shear modulus of 63.8 GPa."], "on_the_method": {"caveats": ["The DFT code strained the relaxed crystal in HSE06+D3. Its largest moment is 1.23 μB. Its stresses are corrected for a coarse k-mesh by runs of r²SCAN+rVV10.", "With 216 k-points on the coarse mesh in place of 125, the bulk and shear moduli are 103 and 61.3 GPa, and single strains' stiffnesses move by up to 7%."]}}, "run_times": {"this_calculation": ["r²SCAN+rVV10 relaxation in a fixed cell for the elastic constants, 10 runs (7 atoms, 13×13×13 k-mesh, spin-polarised): from 1.8 min (5 steps) to 9.9 min (4 steps) on 16 vCPUs, summing to 62 min.", "HSE06+D3 relaxation in a fixed cell for the elastic constants, 5 runs (7 atoms, 5×5×5 k-mesh, spin-polarised): from 3.3 min (3 steps) to 10 min (4 steps) on 16 vCPUs, summing to 32 min.", "r²SCAN+rVV10 single point for the elastic constants, 17 runs (7 atoms, spin-polarised): from 7 s (5×5×5 k-mesh) to 16 s (6×6×6 k-mesh) on 4 vCPUs (AMD EPYC), summing to 3.4 min.", "r²SCAN+rVV10 single point for the elastic constants, 10 runs (7 atoms, 13×13×13 k-mesh, spin-polarised): 59 s to 3.2 min each on 16 vCPUs, summing to 19 min.", "r²SCAN+rVV10 single point for the elastic constants (7 atoms, 6×6×6 k-mesh, spin-polarised): 31 s on 4 vCPUs (AMD EPYC).", "HSE06+D3 single point for the elastic constants, 4 runs (7 atoms, 6×6×6 k-mesh, spin-polarised): 3.1 to 11 min each on 16 vCPUs, summing to 23 min.", "Together these used 36 vCPU-hours."]}}